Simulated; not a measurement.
{"formula": "NiMn3O8", "space_group": "R-3m", "property": "band gap and magnetic moments under pressure", "method": {"name": "r²SCAN+U+rVV10 (U = 2.4 eV on Ni and 1.7 eV on Mn), from cells of slightly less and more volume with the shape and atoms relaxed, at 0 K", "program": "dft", "known_error": "In our tests of r²SCAN on nine mostly stiff crystals without moments, the gap's dE/d ln V was on average 1.0 eV from the measured one and its dE/dP 7 meV per GPa, though a soft crystal's error per GPa can be many times that, and those tests say nothing of a magnet's slopes."}, "notes": ["Its molecules, chains or layers are only weakly bound to one another, so the modulus, and any slope per GPa, is rough.", "The remaining notes are on the crystal's structure and ground state.", "In our tests on oxides, the gap in r²SCAN with a U missed measured ones by 0.5 eV on average, and was about as often too wide as too narrow.", "r²SCAN+U+rVV10 can choose the wrong magnetic order, or give one to a crystal that really has none."], "caution": "The crystal's structure or ground state is in some doubt; see the notes after the results.", "values": {"gap_slope_with_pressure_meV_per_GPa": -51.1, "gap_slope_with_log_volume_eV": 2.35, "least_direct_gap_slope_with_log_volume_eV": 2.14, "log_moment_slope_with_log_volume": 0.13, "hydrostatic_bulk_modulus_GPa": 45.9}, "structure": {"cell": {"a": 5.685, "c": 13.224}, "sites": [["Ni", "3a", 0, 0, 0], ["Mn", "9e", 0.5, 0, 0], ["O", "6c", 0, 0, 0.2618], ["O", "18h", 0.1645, 0.8355, 0.0715]], "relaxed_in": "r²SCAN+U+rVV10 (U = 2.4 eV on Ni and 1.7 eV on Mn)", "starting_structure": "a calculated one from the Alexandria database"}, "ground_state": {"method": "r²SCAN+U+rVV10", "program": "dft", "energy_above_hull_meV_per_atom": 130, "band_gap_eV": 1.29, "magnetic_order": "ferromagnetic", "kind_of_order_is_decided_in_this_method": false}, "notes_on_the_results": {"notes": ["With 2% less and more volume (steps of 0.02 in ln V), and the shape and atoms relaxed, in the same magnetic order, the pressure changes by +1.04 and −0.80 GPa, which is a bulk modulus of 45.9 GPa. Each 1% of volume changes a by 0.06% and c by 0.89%.", "The r²SCAN+U+rVV10 gap changes by −49 meV when squeezed and by +45 meV when stretched, so dE/d ln V is 2.35 eV and dE/dP is −51.1 meV per GPa.", "The least direct gap changes by −44 meV when squeezed and by +42 meV when stretched, so its dE/d ln V is 2.14 eV and its dE/dP is −46.5 meV per GPa.", "The integral of the spin density's size, which is 0.85 μB per atom, changes by −0.27% when squeezed and by +0.26% when stretched, so d ln m/d ln V is 0.13. The net moment doesn't change.", "The remaining notes are on the crystal's structure and ground state.", "The magnetic order is undecided, since the lowest states are too close to rank with confidence.", "The gap depends on the order: in r²SCAN+U+rVV10 and on the same k-points, another state, with opposed spins and no net moment, has a gap that is 0.21 eV wider."]}, "run_times": {"this_property": ["r²SCAN+U+rVV10 relaxation in a fixed cell, 5 runs (12 atoms, 7×7×7 k-mesh, spin-polarised): from 10 s (1 step) to 37 s (4 steps) on 16 vCPUs (Intel Xeon), summing to 1.9 min.", "r²SCAN+U+rVV10 single point with band energies, 3 runs (12 atoms, 7×7×7 k-mesh, bands at 47 k-points, spin-polarised): 9 to 18 s each on 16 vCPUs (Intel Xeon), summing to 36 s.", "Together these used 40 vCPU-minutes."]}}